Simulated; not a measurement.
{"fragment": "CO", "formula": "CO", "covered_by": "Al(CH3)*, 5 in the cell, or 5.3 a nm²", "face": "NiAl(110)", "about": "Part of a network of reactions for the thermal atomic layer deposition of NiAl on itself. The slab was cut from the crystal at rev-vdW-DF2's lattice (a = 2.881 Å), and is 6.2 Å thick, with its lowest 50% of atoms held and Al and Ni outermost. In rev-vdW-DF2 it had the lowest surface energy of 8 endings of 5 low-index faces that aren't polar, each in its smallest cell, at chemical potentials midway between those of the film's equilibria with its two neighbouring solids. In rev-vdW-DF2's tests of this slab with Cl, CO and an adatom, a finer k-mesh than the energies' moved an energy of adsorption by up to 0.02 eV (1.2%), a wider cell (where the site was the same) by 0.01 eV (1.1%), and more held layers by 0.04 eV (2.9%), where the percentages are of those energies' mean size.", "method": "Plane-wave PAW DFT in our DFT code. rev-vdW-DF2 made the structures and vibrations, from starts that learned potentials proposed, and r²SCAN+rVV10, optB88-vdW and RPBE are single points on those structures. optB88-vdW is close kin to rev-vdW-DF2, so their agreement shows little. RPBE has no dispersion, so it binds large fragments too weakly, to the slab and to each other. A star marks what is adsorbed. Energies are electronic, with no zero-point energy unless they say so. PET-MAD ran with D3 dispersion. The slab is Al32Ni32, with its lowest 32 atoms held, in a cell of 0.94 nm² by 22.5 Å, with a dipole correction. Its k-mesh is 2×2 shifted for structures and 3×3 for energies, which are extrapolated from a Gaussian smearing of 0.2 eV. Each energy had a search for lower electronic states. rev-vdW-DF2's also tested for a magnet, and the other methods have spin only where it found one. In a bond or a structure the slab's atoms are marked (s) and the layer's (l), and z is from the slab's highest atom under the layer alone. Atoms count as bonded within 1.22 times the sum of their covalent radii plus 0.1 Å, and hollows of different stacking aren't told apart. Wavenumbers are with the slab held still, so by the reduced mass the stretch of a bond to one of its atoms is too low, by up to about half where that atom is much the lighter. The layer is held still too, so the stretch of a heavy atom's bond to one of its light atoms can be several times too low. The layer's copies are spectators, and whatever the equation names is added to them. Every structure has that same count, which stay whole on the slab but are arranged anew, and its energy is taken against the layer alone, as its own search arranged it, which needn't be the lowest way. What is added can squeeze the spectators into the rest of a small cell, which can cost more than on a wide face at this coverage. Only a metal atom that is added, bare or in a complex, may bond to spectators, and not if one of its ligands is their like. Any other bond to one counts as another species, and so as another step. Whether such a layer would form, or last at a process's temperature, isn't tested here.", "the_layer_alone_in_rev-vdW-DF2": {"copies_by_their_bonds": {"Al to 2 Al and 2 Ni": 5}, "contacts_of_bonding_length_between_copies": {"Al–Al": 2}}, "known_errors": ["Against 9 binding energies of H, O and small molecules on Ru, Rh and Ir, derived from measurements, the mean absolute error was 0.33 eV (29% of the mean size) in rev-vdW-DF2, 0.49 (43%) in r²SCAN+rVV10, 0.33 (29%) in optB88-vdW and 0.29 (25%) in RPBE. In rev-vdW-DF2, all of them were too strong. RPBE's error is mostly that of NH₃ and two alkanes, which it binds too weakly or not at all. In rev-vdW-DF2, 7 differences between them of over 0.2 eV (0.61 on average) were 25% off, and 100% had the right sign. So rev-vdW-DF2 missed our pass mark (0.2 eV and 25%, with differences under 50% off and 85% right in sign). Trends between faces are barely tested. No measured case had a halogen, a precursor or a large ligand, or was on Mo or a compound.", "That check is of clean faces. Among spectators only two values were checked, water's binding among O on Ru and CO's barrier to burning among O on Rh (with 0.44 of a layer, against the measured 0.5), and the mean absolute error was 0.18 eV (20% of the mean size) in rev-vdW-DF2, 0.33 (37%) in r²SCAN+rVV10, 0.18 (21%) in optB88-vdW and 0.27 (30%) in RPBE. These are too few for a pass.", "A lower arrangement may exist. A fragment that is no step's reactant has seldom had such a start.", "Of 161 random states and tops on covered faces, a search twice as long from another seed found one lower by over 0.1 eV for 29 (18%), by 1.12 eV at most, and only a higher one for 25. It found one for 1 of the 2 that had none.", "In 14 random cases with no spin in the narrower cells, VASP's r²SCAN+rVV10 gave the saddles' heights over their two ends within 0.008 eV of this program's on average (1.0% of their mean size), and 0.04 eV at worst."], "search": "The learned potential PET-MAD relaxed 56 starts, and then 32 changes to the lowest. Some were set aside, as it bonded to a spectator (2 starts). Another learned potential relaxed the lowest again. DFT relaxed 4 of the proposed structures.", "reaction": "CO(g) → CO*", "its_energy_eV": {"covered": {"rev-vdW-DF2": -1.32, "r²SCAN+rVV10": -1.46, "optB88-vdW": -1.29, "RPBE": -0.85, "range": "0.61 eV, 50% of their mean size (0.17 eV without RPBE)", "signs": "agree"}, "clean": {"rev-vdW-DF2": -1.29, "r²SCAN+rVV10": -1.47, "optB88-vdW": -1.23, "RPBE": -0.92}}, "rise_from_the_clean_face_eV": {"rev-vdW-DF2": -0.03, "r²SCAN+rVV10": 0.01, "optB88-vdW": -0.06, "RPBE": 0.08, "range": "0.14 eV, of values near zero (0.07 eV without RPBE)", "signs": "differ, but only by RPBE's"}, "in_rev-vdW-DF2": {"bonded": "C to 1 Ni", "bonded_on_the_clean_face": "C to 1 Ni", "bonds_to_the_slab_Å": {"C1–Ni(s)": [1.76]}, "own_bonds_Å": {"C1–O2": 1.16}, "bader_charge_e": -0.32, "bader_charges_e": {"C1": 0.81, "O2": -1.14}, "work_function_eV": {"the_layer_alone": 4.17, "with_it": 4.28}, "wavenumbers_cm-1": "61 69 380 398 410 1931", "to_the_nearest_spectators_Å": ["C1–Al(l) 4.16", "C1–Al(l) 4.17", "C1–Al(l) 4.26"], "structure_Å": "C1 0.00 0.00 1.72; O2 0.00 0.02 2.89; Ni(s) 0.00 -0.03 -0.04; Al(l) -2.40 -3.40 1.72; Al(l) 2.41 3.40 1.73; Al(l) 4.02 -1.41 1.73"}, "run_times": ["a search for a fragment's layers with the learned potential PET-MAD (119 atoms): 1,716 s on 16 vCPUs (AMD EPYC).", "anneals by molecular dynamics, and relaxations with a learned potential, and not DFT (89 atoms): 105 s on one shared H100.", "relaxations with a learned potential, and not DFT, 2 runs (89 to 91 atoms): 1 s each on one shared H100.", "rev-vdW-DF2 relaxation of a slab in our DFT code, 9 runs (89 to 91 atoms): 93 to 451 s each on 16 vCPUs (AMD EPYC, Intel Xeon).", "rev-vdW-DF2 single point on a slab in our DFT code, with a search for lower electronic states, 4 runs (89 to 91 atoms): 101 to 636 s each on 16 vCPUs (AMD EPYC, Intel Xeon).", "a search for a fragment's poses with the learned potential PET-MAD (66 atoms): 128 s on 16 vCPUs (AMD EPYC).", "a search for a fragment's poses among spectators with the learned potential PET-MAD (91 atoms): 372 s on 16 vCPUs (Intel Xeon).", "r²SCAN+rVV10 single point on a slab in our DFT code, with a search for lower electronic states, 2 runs (89 to 91 atoms): 204 to 343 s each on 16 vCPUs (Intel Xeon).", "optB88-vdW single point on a slab in our DFT code, with a search for lower electronic states, 2 runs (89 to 91 atoms): 43 to 77 s each on 16 vCPUs (Intel Xeon).", "RPBE single point on a slab in our DFT code, with a search for lower electronic states, 2 runs (89 to 91 atoms): 31 to 54 s each on 16 vCPUs (Intel Xeon).", "rev-vdW-DF2 force constants of an adsorbate by finite differences in our DFT code (91 atoms): 246 s on 16 vCPUs (Intel Xeon)."]}